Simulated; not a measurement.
{"formula": "LaAsO3", "space_group": "P2_1/m", "property": "phonon spectrum", "method": {"name": "harmonic phonons by finite displacements in r²SCAN", "program": "The DFT code for the forces and phonopy 4.13 for the interpolation, with our own scripts for the force constants and sums", "known_error": "In our tests of r²SCAN on insulators without moments, the highest optical frequency at Γ, without any longitudinal shift, was typically 1.3% from the measured one (91 crystals) and the entropy at 298 K 1.2% (62), with nine in ten within about 6 and 4%, but one soft polar mode was 30% too low."}, "notes": ["The force constants are from frozen waves at 10 distinct wavevectors, on a superlattice that is at least 13 Å across.", "The LO–TO splitting is from Born charges and ε∞ found by perturbation theory with r²SCAN.", "The optical frequencies at Γ are without the shift of the longitudinal modes.", "The sums over the modes are given whether or not the crystal survives to each temperature, and leave out anharmonicity and thermal expansion.", "An instability between the calculated wavevectors could be missed, as could a weak one to a uniform strain.", "The Debye temperature is that of a Debye spectrum with the same mean frequency, and can lie far from the usual one, which rests on the sound waves.", "The dispersion's lines are in the reciprocal axes of the conventional cell, and run from Γ up to the wave that doubles the primitive cell. A point with * is interpolated, which is least sure for the lowest branches, and can make a real mode imaginary. At ζ = 0 the longitudinal modes have their shift for that direction.", "Wavevectors q are in the reciprocal axes of the conventional cell.", "The remaining notes are on the crystal's structure and ground state.", "The gap in r²SCAN is typically 20 to 30% too narrow, by our tests."], "values": {"has_imaginary_modes": false, "highest_frequency_cm-1": 763, "optical_frequencies_at_gamma_cm-1": [79, 92, 105, 123, 128, 140, 147, 166, 180, 191, 225, 239, 242, 260, 260, 334, 368, 398, 399, 438, 466, 592, 629, 630, 641, 723, 741], "highest_longitudinal_frequency_at_gamma_cm-1": 761, "frequencies_at_zone_boundary_cm-1": {"q = (1/2, 0, 0)": [45, 83, 91, 95, 99, 117, 120, 152, 153, 172, 184, 187, 190, 198, 227, 235, 235, 257, 342, 353, 411, 432, 461, 505, 610, 616, 658, 709, 741, 759], "q = (0, 0, 1/2)": [46, 59, 78, 78, 105, 120, 123, 126, 132, 161, 177, 190, 197, 197, 222, 240, 270, 272, 335, 368, 383, 404, 478, 526, 598, 623, 641, 646, 745, 752], "q = (1/2, 0, 1/2)": [67, 80, 98, 103, 106, 111, 118, 128, 145, 166, 168, 191, 198, 205, 210, 234, 264, 276, 333, 358, 408, 441, 464, 500, 604, 622, 675, 677, 745, 761], "q = (1/2, 1/2, 1/2)": [68, 68, 100, 100, 114, 114, 142, 142, 157, 157, 182, 182, 198, 198, 220, 220, 293, 293, 376, 376, 415, 415, 459, 459, 648, 648, 666, 666, 741, 741], "q = (0, 1/2, 0)": [71, 71, 88, 88, 116, 116, 137, 137, 148, 148, 172, 172, 213, 213, 257, 257, 303, 303, 355, 355, 401, 401, 440, 440, 625, 625, 698, 698, 712, 712], "q = (1/2, 1/2, 0)": [77, 77, 92, 92, 110, 110, 151, 151, 167, 167, 181, 181, 197, 197, 206, 206, 291, 291, 379, 379, 414, 414, 461, 461, 646, 646, 672, 672, 741, 741], "q = (0, 1/2, 1/2)": [82, 82, 91, 91, 116, 116, 130, 130, 152, 152, 181, 181, 218, 218, 253, 253, 310, 310, 342, 342, 392, 392, 453, 453, 624, 624, 683, 683, 722, 722]}, "dispersion_cm-1": {"(ζ, 0, 0)": {"ζ = 0": [0, 0, 0, 79, 92, 105, 123, 128, 140, 159, 180, 191, 199, 225, 239, 242, 260, 299, 334, 368, 399, 416, 458, 466, 592, 629, 641, 722, 741, 748], "ζ = 1/4*": [53, 54, 73, 98, 107, 114, 118, 121, 157, 172, 172, 185, 186, 207, 237, 238, 249, 267, 346, 357, 408, 427, 456, 488, 598, 625, 652, 723, 733, 760], "ζ = 1/2": [45, 83, 91, 95, 99, 117, 120, 152, 153, 172, 184, 187, 190, 198, 227, 235, 235, 257, 342, 353, 411, 432, 461, 505, 610, 616, 658, 709, 741, 759]}, "(0, ζ, 0)": {"ζ = 0": [0, 0, 0, 92, 105, 123, 128, 140, 145, 147, 166, 182, 191, 225, 242, 260, 260, 281, 362, 368, 398, 399, 438, 466, 629, 630, 641, 692, 723, 741], "ζ = 1/4*": [31, 51, 73, 105, 109, 113, 131, 134, 144, 157, 169, 174, 195, 229, 257, 258, 269, 292, 359, 361, 400, 402, 433, 458, 621, 636, 658, 699, 719, 730], "ζ = 1/2": [71, 71, 88, 88, 116, 116, 137, 137, 148, 148, 172, 172, 213, 213, 257, 257, 303, 303, 355, 355, 401, 401, 440, 440, 625, 625, 698, 698, 712, 712]}, "(0, 0, ζ)": {"ζ = 0": [0, 0, 0, 79, 92, 105, 123, 128, 140, 147, 180, 191, 225, 238, 239, 242, 260, 265, 334, 368, 399, 400, 466, 532, 592, 629, 641, 642, 741, 757], "ζ = 1/4*": [26, 41, 74, 75, 97, 99, 126, 130, 132, 156, 182, 183, 212, 221, 224, 246, 263, 273, 334, 368, 390, 403, 473, 529, 595, 626, 641, 644, 742, 755], "ζ = 1/2": [46, 59, 78, 78, 105, 120, 123, 126, 132, 161, 177, 190, 197, 197, 222, 240, 270, 272, 335, 368, 383, 404, 478, 526, 598, 623, 641, 646, 745, 752]}}, "density_of_states": {"bin_width_cm-1": 40, "percent_of_modes": [0, 6, 13, 11, 12, 8, 6, 3, 3, 5, 5, 5, 2, 0, 0, 5, 5, 3, 6, 0]}, "mean_frequency_cm-1": 315, "mean_frequency_by_element_cm-1": {"La": 119, "As": 258, "O": 399}, "debye_temperature_of_the_mean_frequency_K": 604, "widest_gap_cm-1": 59, "branch_groups": [{"branches": 18, "range_cm-1": [0, 314], "kinetic_energy_percent": {"O": 42, "La": 33, "As": 25}}, {"branches": 6, "range_cm-1": [331, 533], "kinetic_energy_percent": {"O": 88, "As": 11}}, {"branches": 6, "range_cm-1": [592, 763], "kinetic_energy_percent": {"O": 85, "As": 14}}], "zero_point_energy_meV_per_atom": 58.6, "vibrational_free_energy_meV_per_atom": {"50 K": 58, "100 K": 56, "200 K": 44, "298 K": 23, "600 K": -77, "1000 K": -267}, "vibrational_entropy_J_per_K_mol_atoms": {"50 K": 2.1, "100 K": 7.1, "200 K": 16.4, "298 K": 23.8, "600 K": 39.1, "1000 K": 51.3}, "isochoric_heat_capacity_J_per_K_mol_atoms": {"50 K": 4.5, "100 K": 10.3, "200 K": 16.7, "298 K": 19.9, "600 K": 23.4, "1000 K": 24.3}, "isochoric_specific_heat_at_298_K_J_per_g_K": 0.381, "mean_on_site_force_constant_N_per_m": {"La": 145, "As": 461, "O": 190}, "rms_displacement_along_one_axis_at_298_K_Å": {"La": 0.08, "As": 0.074, "O": 0.103}, "rms_displacement_along_one_axis_at_0_K_Å": {"La": 0.035, "As": 0.037, "O": 0.062}, "rms_displacement_by_axis_at_298_K_Å": {"La": {"a": 0.074, "b": 0.088, "c": 0.078}, "As": {"a": 0.068, "b": 0.082, "c": 0.07}, "O": {"a": 0.093, "b": 0.115, "c": 0.101}}}, "structure": {"cell": {"a": 4.444, "b": 5.321, "c": 6.231, "beta": 105.59}, "sites": [["La", "2e", 0.1629, 0.25, 0.2966], ["As", "2e", 0.4223, 0.25, 0.8532], ["O", "2e", 0.8272, 0.25, 0.8797], ["O", "4f", 0.3071, 0.0031, 0.6581]], "relaxed_in": "r²SCAN", "starting_structure": "a calculated one from the Materials Project"}, "ground_state": {"method": "r²SCAN", "program": "dft", "energy_above_hull_meV_per_atom": 0, "magnetic_order": "none"}, "notes_on_the_results": {"notes": ["The zone's boundary is listed only where a wave doubles the cell. The softest mode there has 66% of its kinetic energy on O, 19% on As and 15% on La, and moves the atoms mostly along b. O moves furthest."]}, "run_times": {"this_property": ["r²SCAN single point, 19 runs (10 atoms, 128 k-points): 12 to 23 s each on 4 vCPUs (AMD EPYC), summing to 6.0 min.", "r²SCAN single point, 89 runs: from 9 s (20 atoms, 64 k-points) to 33 s (40 atoms, 32 k-points) on 16 vCPUs (AMD EPYC), summing to 28 min.", "r²SCAN DFPT permittivity and Born charges with their ground state (10 atoms, 60 k-points, further k-points of its own for the field's response): 15 s on 16 vCPUs (AMD EPYC).", "phonopy, phonon spectrum and thermal properties from given force constants (10 atoms): 4 s on 4 vCPUs (Intel Xeon).", "phonopy, phonon density of states from given force constants (10 atoms): 3 s on 4 vCPUs (Intel Xeon).", "phonopy, phonon dispersion from given force constants (10 atoms): 3 s on 4 vCPUs (Intel Xeon).", "Together these used 7.9 vCPU-hours."]}}